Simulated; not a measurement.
{"formula": "C12H16AgBF4N4O2", "space_group": "P-4", "property": "Pockels effect", "method": {"name": "r²SCAN perturbation theory for χ⁽²⁾, the Raman tensors and the Born charges, and r²SCAN+rVV10 finite displacements for the vibrations at Γ, in a clamped cell at 0 K and at low optical frequency", "program": "The DFT code, with our own scripts for combining those by Veithen, Gonze and Ghosez's formula", "known_error": "The error of these figures isn't known, since our tests against measurement counted no such run."}, "notes": ["The remaining notes are on the crystal's structure and ground state.", "r²SCAN+rVV10 puts Cu's and Ag's filled d levels too high, so such a compound's gap is typically 0.6 to 1.1 eV too narrow, and can close."], "caution": "Some of these results are doubtful; see the notes after them.", "structure": {"cell": {"a": 8.59, "c": 5.483}, "sites": [["Ag", "1a", 0, 0, 0], ["B", "1c", 0.5, 0.5, 0], ["C", "4h", 0.0979, 0.4077, 0.2218], ["C", "4h", 0.156, 0.2407, 0.5767], ["C", "4h", 0.2219, 0.3311, 0.3795], ["O", "2g", 0, 0.5, 0.3713], ["N", "4h", 0.1022, 0.1702, 0.7341], ["H", "4h", 0.0283, 0.3199, 0.1266], ["H", "4h", 0.1576, 0.4794, 0.0858], ["H", "4h", 0.2985, 0.4187, 0.4598], ["H", "4h", 0.2938, 0.2546, 0.2664], ["F", "4h", 0.3936, 0.4198, 0.8524]], "relaxed_in": "r²SCAN+rVV10", "starting_structure": "a measured one from the Crystallography Open Database"}, "values": {"largest_r_pm_per_V": null, "largest_n3r_pm_per_V": null, "largest_n3r_over_the_permittivity_along_the_field_pm_per_V": null}, "ground_state": {"method": "r²SCAN+rVV10", "program": "dft", "energy_above_hull_meV_per_atom": 293, "magnetic_order": "none"}, "notes_on_the_results": {"notes": ["This run failed a check, so its figures are only in these notes, as calculated, and aren't given as values. The polar vibrations' springs are so weak, above all that of the one at 40 cm⁻¹, that an error of 0.06 eV/Å² in the force constants could change the result by more than a quarter. That vibration's kinetic energy is 39% Ag, 25% C and 20% F.", "The electrons' response keeps r²SCAN's own gap, which is about 5.3 eV on its k-mesh, though a mesh can miss the band edges. The cell is clamped, as above its acoustic resonances, so the part that a piezoelectric strain adds is left out.", "r in pm/V, with its electrons' and its ions' parts in brackets, and x, y and z along a, b and c: r₅₁ = −1.34 (+0.27, −1.60), r₁₃ = +0.09 (+0.29, −0.20), r₄₁ = −0.08 (−0.42, +0.34), r₆₃ = −0.03 (−0.45, +0.42), and symmetry gives the rest.", "The largest coefficient for any polarisation of the light and direction of the field is 1.34 pm/V, for light polarised at θ = 45° from z and φ = −8° from x, and a field at θ = 88° from z and φ = −169° from x. The clamped permittivity along that field is 4.08.", "Of that coefficient, taken as positive, the electrons give −0.23 pm/V and the ions +1.57. The ions' largest parts come from the vibrations at 40 cm⁻¹ (+1.81 pm/V, with its kinetic energy 39% on Ag, 25% on C and 20% on F) and 73 cm⁻¹ (−0.40 pm/V, with 28% on F, 28% on C, 19% on N and 12% on O). With the force constants stiffer by an assumed error of 0.06 eV/Å², the largest r would be about 0.57 pm/V. With them as much softer, it could change far more.", "The electrons' refractive index n at low frequency is 1.520 for light polarised across c and 1.578 along it. A field E changes the refractive index n by −n³rE/2.", "The product n³r reaches 4.98 pm/V, for about the same light and field as r.", "The ratio of n³r to the clamped permittivity along the field reaches 1.22 pm/V, for about the same light and field as r.", "The CN groups and groups that contain hydrogen are held in one orientation here. In a real crystal such groups often turn or are disordered, which can average their share of the effect away.", "The remaining notes are on the crystal's structure and ground state.", "Its volume ends 12% smaller than in the measured structure from which it began. The calculation leaves out thermal and zero-point expansion."]}, "run_times": {"this_property": ["r²SCAN DFPT Raman tensors and χ⁽²⁾ with their ground state (40 atoms, 12 k-points, 36-point k-mesh for the density and further k-points of its own for the field's response): 65 s on 16 vCPUs (Intel Xeon).", "r²SCAN+rVV10 finite-difference Γ-point phonons with their ground state (40 atoms, 24 k-points): 3.8 min on 16 vCPUs (AMD EPYC).", "r²SCAN DFPT permittivity and Born charges with their ground state (40 atoms, 24 k-points, further k-points of its own for the field's response): 13 s on 16 vCPUs (AMD EPYC).", "Together these used 81 vCPU-minutes."]}}